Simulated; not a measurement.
{"formula": "Ta2C", "space_group": "P-3m1", "property": "relaxed structure and ground state", "method": {"name": "optB88-vdW", "program": "VASP 6.6.1", "in_general": "The crystal is relaxed with density functional theory in VASP, a plane-wave PAW code, using optB88-vdW, a nonlocal van der Waals functional, with spin. DFT starts from a learned potential's guess (PET-MAD or PET-OMat) where that lies near the starting structure, and from the starting structure too where the guess goes far. A few collinear magnetic orders are tried wherever a moment survives, and the relaxation keeps the starting symmetry unless such an order lowers it. All this is at 0 K, for perfectly ordered crystals, without zero-point energy, spin–orbit coupling or a Hubbard U. VASP gives the energies, forces and stresses, and our own optimiser moves the atoms and the cell, with the stress corrected for the finite cutoff."}, "values": {"volume_Å3_per_atom": 13.93, "density_g_per_cm3": 14.86, "formation_energy_eV_per_atom": -0.625, "band_gap_eV": 0.0, "magnetic_order": "none"}, "structure": {"cell": {"a": 3.121, "c": 4.952}, "sites": [["Ta", "2d", "1/3", "2/3", 0.2546], ["C", "1a", 0, 0, 0]], "relaxed_in": "optB88-vdW", "starting_structure": "a measured one from the Crystallography Open Database", "before_relaxation": {"space_group": "P-3m1", "cell": {"a": 3.106, "c": 4.946}, "sites": [["Ta", "2d", "1/3", "2/3", 0.252], ["C", "1a", 0, 0, 0]]}}, "measured": ["Measured at an unlisted temperature: a = 3.106 Å and c = 4.946 Å (Zeitschrift für Kristallographie - New Crystal Structures 216, 329, 2001; COD 8101059). The relaxed volume is 1.1% larger. In the measured cell, the relaxed fractional coordinates put every atom within 0.02 Å of its measured place."], "notes_on_the_results": {"notes": ["Relaxed Ta₂C: space group P-3m1, 3 atoms in the primitive cell, 13.93 Å³ per atom, 14.86 g/cm³", "Neighbours: Ta has 3 C at 2.20 Å and 12 Ta (3 at 3.03, 3 at 3.10 and 6 at 3.12 Å). C has 6 Ta at 2.20 Å [CTa₆ octahedron].", "Formation energy: −0.625 eV per atom, from bcc Ta (space group Im-3m) and graphite (space group P6_3/mmc).", "Magnetism: no moments. No lower state came from starting with parallel spins.", "Band gap (optB88-vdW): none, so it is a metal. Its electrons could fill whole bands, but these overlap the next by at least 0.76 eV. The density of states at the Fermi level, averaged over about 0.1 eV, is 0.23 per eV per atom."]}, "run_times": {"this_calculation": ["VASP, optB88-vdW single point, 3 runs (3 atoms, light settings): from 16 s (144 k-points, spin-polarised) to 31 s (700 k-points, spin-polarised) on 16 vCPUs (AMD EPYC), summing to 65 s.", "The learned potential PET-OMat, finite-difference Hessian to precondition DFT's relaxation, 2 runs (3 atoms): 10 to 11 s each on 4 vCPUs (Intel Xeon).", "VASP, optB88-vdW relaxation, 2 runs (3 atoms, 4 steps): 57 s (450 k-points) and 2.5 min (3,179 k-points) on 16 vCPUs (AMD EPYC).", "VASP, optB88-vdW single point with band energies (3 atoms, 1,352 k-points, bands at 323 k-points): 65 s on 16 vCPUs (Intel Xeon).", "Together these used 92 vCPU-minutes."]}}